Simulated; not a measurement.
{"formula": "CaSi(PO4)2", "space_group": "P-3", "property": "spin–orbit splittings at the band edges", "method": {"name": "r²SCAN with spin–orbit coupling", "program": "dft", "known_error": "In our tests on 11 semiconductors with no atom heavier than tellurium, r²SCAN's split-off energies were typically 5% under the measured ones (in Carrier and Wei, arXiv:cond-mat/0403409), while its gaps are usually too narrow, and its spin splittings have had only one test against measurement (Sakano et al., arXiv:1205.3005)."}, "notes": ["The bands, and so the gap, were made self-consistent with spin–orbit coupling, with no atom moved.", "The crystal has an inversion, which with time reversal keeps every level twofold, so no band's spins are split.", "The remaining notes are on the crystal's structure and ground state.", "The gap in r²SCAN is typically 20 to 30% too narrow, by our tests."], "structure": {"cell": {"a": 4.666, "c": 6.802}, "sites": [["Ca", "1a", 0, 0, 0], ["Si", "1b", 0, 0, 0.5], ["P", "2d", "1/3", "2/3", 0.2708], ["O", "2d", "1/3", "2/3", 0.0497], ["O", "6g", 0.0589, 0.3258, 0.3435]], "relaxed_in": "r²SCAN", "starting_structure": "a calculated one from the Alexandria database"}, "values": {"r²SCAN_gap_without_the_coupling_eV": 6.79, "r²SCAN_gap_with_the_coupling_eV": 6.78, "valence_top_at": "A", "conduction_bottom_at": "Γ", "valence_spin_splitting_meV": 0, "valence_spin_splitting_coefficient_α_eV_Å": 0, "conduction_spin_splitting_meV": 0, "conduction_spin_splitting_coefficient_α_eV_Å": 0}, "ground_state": {"method": "r²SCAN", "program": "dft", "energy_above_hull_meV_per_atom": 54, "magnetic_order": "none"}, "notes_on_the_results": {"notes": ["Without the coupling, neither edge is a threefold level that lies clear of the other bands, so no split-off energy is given."]}, "run_times": {"this_property": ["r²SCAN+SOC single point with band energies (12 atoms, 81 k-points, with a search for the band edges over many further k-points): 9 s on 16 vCPUs (AMD EPYC)."]}}